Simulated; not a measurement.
{"material": "amorphous SiO₂/largely crystalline HfO₂ with an oxide layer of 75% Pb and 25% Ce", "family": "dipole layers between amorphous silica and largely crystalline hafnia", "design": {"dopant": "Pb", "codopant": "Ce", "share": 25}, "added_cations_1e14_per_cm2": {"Ce": 1.81, "Pb": 5.44}, "method": "Learned potentials made this structure. NEP89 quenched the two films, and PET-MAD relaxed them, and then, with every mass set to 25 u, melted the middle of the stack at 5000 K, held it at 3200 K for 4.5 ps, cooled it to 1400 K in 9 ps and then to 100 K, and relaxed it. r²SCAN at 500 eV (PAW, Γ point, dipole correction) then relaxed it for up to 12 steps, towards 0.12 eV/Å. Atoms tagged 0 stayed where the potentials put them, and those tagged 2 moved as one body. The undoped stacks' and crystalline oxides' values were calculated beforehand in the DFT code, with the same PAW files. A threshold shift is the vacuum step of a blank, which is the same stack with a layer of HfO₂, less this stack's.", "check_against_measurements": "This method missed its check: for six elements, differences between mean shifts were 0.32 V off, where 0.25 was allowed and predicting no change gives 0.44. That supports a large change's direction, and not its size. The other quantities are unchecked. No measured shift was compared for Ce. No measured shift was compared for Pb.", "limits": "There is no silicon channel, gate metal or fixed charge, and the layer was put at the interface by hand. The potentials have no explicit long-range electrostatics. PET-MAD's energies favour large dipoles more than r²SCAN's do, so it probably exaggerates differences between layers. The slab's free faces can set its gap. The melt's height is fixed by an assumed volume for each oxide, which the added thickness mostly repeats.", "note": "This is one small glass. Its step scatters from glass to glass by 0.6 to 1.2 V, depending on the layer, so only the mean of many is a prediction. A state's shares are as the DFT code divides it among the atoms, and another division would give other shares.", "zero_of_the_shifts": "The blank only adds HfO₂ to HfO₂, which should shift nothing, yet its vacuum step lies 0.26 ± 0.05 V from that of the stack with no layer, for an unknown cause. So the zero of these shifts is unsure by about that much, and those from the blank were mostly more negative than the measured ones.", "threshold_shift_of_all_cells_V": {"mean": -0.707, "standard_error": 0.065, "cells": 122, "mean_from_the_stack_with_no_layer": -0.448}, "r2SCAN": {"vacuum_step_hafnia_less_silica_eV": -0.092, "slab_gap_eV": 1.528, "highest_filled_state_shares": {"O": 0.72, "Si": 0.01, "Hf": 0.02, "Pb": 0.23, "Ce": 0.02}, "lowest_empty_state_shares": {"O": 0.02, "Si": 0.0, "Hf": 0.0, "Pb": 0.0, "Ce": 0.97}, "threshold_shift_V": -0.362, "largest_force_left_eV_per_angstrom": 0.093, "dopants": {"Ce": {"effective_coordination_number": 4.38, "oxygen_bond_angstrom": 2.183, "share_of_its_oxygens_on_Si": 0.38, "share_of_its_oxygens_on_Hf": 0.5}, "Pb": {"effective_coordination_number": 3.4, "oxygen_bond_angstrom": 2.347, "share_of_its_oxygens_on_Si": 0.25, "share_of_its_oxygens_on_Hf": 0.69}}, "Si_O_Si_bridges": 44, "oxygens_on_one_Si": 9, "O_O_bonds": 0}, "structure_from_the_learned_potentials": {"cell_angstrom": [10.5, 10.5, 30.0], "elements": "O O Si Si Si O O O Si O O Si O O Si O Si O Si Si O O O O O Si O Si O O O O Si O Si Si O O Si O O O O Si O O O O O O Si O O Si O O O O O O Si O Si O Si Si O O O Si Si O O O O O O O Hf O O Hf O Hf O Hf Hf O Hf O Hf Hf O O Hf O O O Hf O O O O O O Hf O O Hf O O Hf O O Hf O Hf O Hf O Hf Hf Hf O Hf O Hf O O O Hf O O O O O O O O O Hf O O Hf Pb Pb O O O Pb O O Pb Pb O Pb O Ce O O O Ce", "tags": "111000111001100110111010000111100000001000100111101011110011111010111000221111211121221112211211222122211221112111112111122122111212121122111112111111111111111111", "positions_angstrom": [[5.259, 8.598, 10.476], [7.332, 0.695, 13.843], [0.604, 6.021, 10.922], [5.177, 0.056, 6.95], [10.236, 8.836, 7.335], [8.065, 0.122, 8.649], [6.752, 2.777, 12.307], [1.237, 0.44, 10.842], [4.661, 1.089, 16.154], [1.141, 4.42, 7.729], [4.697, 5.555, 5.769], [1.918, 3.42, 11.427], [1.208, 2.364, 12.431], [2.021, 5.082, 5.364], [1.091, 3.98, 6.163], [9.436, 0.873, 10.7], [2.973, 5.954, 12.765], [6.965, 6.523, 6.912], [9.111, 10.108, 9.774], [4.836, 4.608, 9.566], [1.088, 6.416, 9.435], [5.476, 10.496, 8.512], [8.058, 6.832, 9.305], [4.266, 1.364, 6.55], [8.49, 2.088, 6.92], [3.159, 6.142, 5.895], [2.283, 10.496, 5.579], [5.116, 10.16, 10.031], [0.663, 4.409, 10.983], [2.451, 2.568, 10.159], [5.392, 5.928, 10.272], [9.384, 10.019, 6.539], [2.674, 8.983, 6.093], [4.204, 9.258, 6.67], [2.622, 1.268, 6.563], [8.585, 3.684, 6.576], [8.774, 4.814, 7.756], [2.877, 6.382, 7.482], [2.3, 0.995, 9.768], [6.706, 0.15, 6.343], [2.934, 7.616, 5.211], [1.292, 8.655, 6.924], [2.796, 8.22, 21.117], [8.154, 0.487, 7.07], [1.854, 2.555, 5.984], [8.533, 8.988, 10.83], [3.222, 4.82, 9.453], [5.88, 0.021, 16.057], [5.177, 3.23, 10.317], [9.471, 7.399, 7.143], [5.495, 2.152, 11.518], [7.084, 4.106, 5.985], [7.002, 7.151, 11.775], [7.793, 2.145, 13.389], [5.98, 0.702, 10.906], [4.946, 9.477, 13.375], [10.009, 3.853, 5.73], [5.543, 4.683, 8.132], [1.624, 6.636, 12.04], [9.668, 6.693, 11.352], [8.275, 7.393, 10.789], [4.199, 1.83, 12.429], [0.007, 1.192, 11.962], [2.164, 1.002, 8.122], [5.435, 7.18, 11.259], [2.068, 5.464, 8.545], [7.912, 3.236, 14.619], [3.546, 0.034, 10.222], [10.08, 6.689, 14.402], [8.352, 6.4, 7.775], [6.032, 5.204, 6.659], [10.206, 9.215, 8.916], [9.388, 3.354, 23.145], [1.882, 10.215, 22.526], [2.255, 6.981, 18.992], [10.108, 6.757, 18.912], [6.71, 7.676, 15.76], [2.072, 5.15, 17.336], [3.325, 8.615, 22.974], [4.313, 8.463, 17.403], [9.835, 1.696, 21.098], [8.918, 8.453, 19.272], [9.967, 8.699, 24.789], [5.77, 3.549, 21.717], [1.913, 1.62, 24.451], [3.094, 1.579, 22.788], [6.542, 9.524, 14.5], [5.014, 5.638, 22.049], [10.498, 5.016, 17.577], [4.142, 3.397, 22.94], [8.7, 1.436, 22.94], [0.592, 0.014, 20.79], [10.472, 8.567, 20.696], [6.824, 4.771, 23.685], [5.897, 10.334, 21.77], [4.279, 1.238, 17.725], [9.779, 7.049, 22.904], [7.226, 7.762, 24.716], [5.95, 6.635, 23.764], [3.35, 0.638, 15.273], [9.893, 10.19, 22.649], [1.518, 3.571, 22.651], [1.994, 8.667, 24.604], [7.028, 1.881, 21.834], [8.807, 5.726, 16.667], [0.64, 6.941, 24.364], [1.736, 6.831, 22.666], [7.261, 7.193, 19.004], [6.359, 6.174, 20.571], [4.768, 6.905, 19.47], [1.906, 5.046, 24.674], [3.505, 1.359, 19.498], [10.369, 5.156, 21.235], [5.114, 2.57, 15.651], [0.996, 3.552, 20.581], [2.165, 10.275, 19.284], [8.733, 5.259, 22.906], [8.612, 8.945, 17.352], [3.506, 5.2, 18.899], [7.507, 4.608, 21.166], [1.003, 6.812, 20.63], [3.037, 5.192, 22.965], [0.525, 3.403, 24.345], [0.205, 8.665, 15.827], [8.396, 8.558, 23.311], [9.909, 1.438, 24.633], [3.487, 8.631, 19.282], [2.451, 5.129, 20.797], [5.278, 4.339, 19.894], [7.393, 10.352, 23.309], [5.788, 7.195, 17.491], [9.929, 5.229, 24.686], [1.961, 1.668, 21.01], [5.41, 8.407, 22.527], [7.462, 6.985, 22.171], [0.263, 3.844, 15.932], [3.955, 6.782, 24.026], [4.321, 0.039, 23.212], [7.624, 9.739, 20.543], [4.927, 5.445, 17.255], [8.825, 7.54, 15.84], [4.66, 1.746, 21.143], [10.359, 3.609, 18.911], [0.701, 10.288, 24.239], [10.11, 0.085, 16.696], [6.773, 3.604, 16.563], [2.725, 3.234, 19.161], [8.459, 8.752, 14.186], [4.757, 9.996, 20.084], [2.61, 3.791, 15.591], [0.302, 0.042, 13.102], [2.984, 4.415, 12.163], [2.407, 7.66, 15.844], [9.874, 4.314, 13.985], [9.893, 10.418, 19.051], [8.165, 1.364, 19.579], [4.283, 6.84, 12.358], [3.119, 0.076, 13.185], [2.784, 5.826, 14.348], [9.308, 2.112, 12.782], [2.176, 8.693, 13.747], [0.028, 8.437, 13.349]]}, "structure_after_r2SCAN": {"cell_angstrom": [10.5, 10.5, 30.0], "elements": "O O Si Si Si O O O Si O O Si O O Si O Si O Si Si O O O O O Si O Si O O O O Si O Si Si O O Si O O O O Si O O O O O O Si O O Si O O O O O O Si O Si O Si Si O O O Si Si O O O O O O O Hf O O Hf O Hf O Hf Hf O Hf O Hf Hf O O Hf O O O Hf O O O O O O Hf O O Hf O O Hf O O Hf O Hf O Hf O Hf Hf Hf O Hf O Hf O O O Hf O O O O O O O O O Hf O O Hf Pb Pb O O O Pb O O Pb Pb O Pb O Ce O O O Ce", "tags": "111000111001100110111010000111100000001000100111101011110011111010111000221111211121221112211211222122211221112111112111122122111212121122111112111111111111111111", "positions_angstrom": [[5.284, 8.642, 10.5], [7.42, 0.769, 13.881], [0.627, 6.049, 10.928], [5.177, 0.056, 6.95], [10.236, 8.836, 7.335], [8.065, 0.122, 8.649], [6.759, 2.818, 12.339], [1.248, 0.462, 10.849], [4.709, 1.211, 16.159], [1.141, 4.42, 7.729], [4.697, 5.555, 5.769], [1.943, 3.449, 11.431], [1.238, 2.391, 12.43], [2.021, 5.082, 5.364], [1.091, 3.98, 6.163], [9.451, 0.872, 10.702], [2.991, 5.985, 12.773], [6.965, 6.523, 6.912], [9.114, 10.114, 9.775], [4.842, 4.642, 9.569], [1.097, 6.433, 9.432], [5.476, 10.496, 8.512], [8.066, 6.828, 9.306], [4.266, 1.364, 6.55], [8.49, 2.088, 6.92], [3.159, 6.142, 5.895], [2.283, 10.496, 5.579], [5.127, 10.198, 10.042], [0.687, 4.439, 10.983], [2.459, 2.589, 10.157], [5.375, 5.989, 10.241], [9.384, 10.019, 6.539], [2.674, 8.983, 6.093], [4.204, 9.258, 6.67], [2.622, 1.268, 6.563], [8.585, 3.684, 6.576], [8.774, 4.814, 7.756], [2.877, 6.382, 7.482], [2.308, 1.016, 9.774], [6.706, 0.15, 6.343], [2.934, 7.616, 5.211], [1.292, 8.655, 6.924], [2.866, 8.338, 21.133], [8.154, 0.487, 7.07], [1.854, 2.555, 5.984], [8.524, 8.994, 10.818], [3.224, 4.825, 9.448], [5.919, 0.133, 16.065], [5.201, 3.281, 10.335], [9.471, 7.399, 7.143], [5.514, 2.2, 11.532], [7.084, 4.106, 5.985], [7.02, 7.139, 11.77], [7.842, 2.224, 13.402], [5.987, 0.754, 10.901], [5.012, 9.554, 13.396], [10.009, 3.853, 5.73], [5.543, 4.683, 8.132], [1.646, 6.674, 12.042], [9.692, 6.722, 11.352], [8.289, 7.397, 10.786], [4.205, 1.886, 12.42], [0.024, 1.23, 11.964], [2.164, 1.002, 8.122], [5.451, 7.21, 11.263], [2.068, 5.464, 8.545], [7.971, 3.325, 14.618], [3.557, 0.061, 10.221], [10.13, 6.745, 14.461], [8.352, 6.4, 7.775], [6.032, 5.204, 6.659], [10.206, 9.215, 8.916], [9.457, 3.468, 23.163], [1.952, 10.328, 22.544], [2.313, 7.101, 19.003], [10.167, 6.862, 18.927], [6.754, 7.806, 15.803], [2.089, 5.262, 17.368], [3.394, 8.728, 22.992], [4.352, 8.549, 17.404], [9.915, 1.817, 21.12], [8.969, 8.581, 19.298], [10.036, 8.812, 24.807], [5.835, 3.661, 21.726], [1.982, 1.733, 24.469], [3.163, 1.692, 22.806], [6.592, 9.61, 14.53], [5.08, 5.757, 22.068], [10.514, 5.129, 17.615], [4.211, 3.51, 22.958], [8.769, 1.549, 22.958], [0.658, 0.12, 20.812], [10.531, 8.677, 20.715], [6.893, 4.884, 23.703], [5.966, 10.458, 21.785], [4.325, 1.37, 17.729], [9.848, 7.162, 22.922], [7.295, 7.875, 24.734], [6.019, 6.748, 23.782], [3.399, 0.75, 15.28], [9.962, 10.303, 22.667], [1.587, 3.684, 22.669], [2.063, 8.78, 24.622], [7.1, 2.004, 21.854], [8.809, 5.823, 16.704], [0.708, 7.054, 24.382], [1.806, 6.944, 22.684], [7.315, 7.331, 19.031], [6.422, 6.293, 20.602], [4.825, 7.009, 19.482], [1.975, 5.159, 24.692], [3.568, 1.466, 19.516], [10.451, 5.27, 21.259], [5.159, 2.69, 15.648], [1.061, 3.655, 20.607], [2.235, 10.385, 19.299], [8.802, 5.372, 22.924], [8.671, 9.064, 17.37], [3.556, 5.308, 18.922], [7.573, 4.724, 21.171], [1.069, 6.925, 20.652], [3.106, 5.304, 22.983], [0.594, 3.516, 24.363], [0.246, 8.742, 15.849], [8.465, 8.671, 23.329], [9.978, 1.551, 24.651], [3.547, 8.746, 19.298], [2.514, 5.248, 20.806], [5.333, 4.45, 19.911], [7.462, 10.465, 23.327], [5.832, 7.291, 17.528], [9.998, 5.342, 24.704], [2.032, 1.774, 21.026], [5.479, 8.52, 22.545], [7.531, 7.108, 22.181], [0.275, 3.941, 15.968], [4.024, 6.895, 24.044], [4.39, 0.152, 23.23], [7.709, 9.861, 20.571], [4.978, 5.54, 17.264], [8.858, 7.634, 15.875], [4.73, 1.851, 21.159], [10.401, 3.724, 18.943], [0.77, 10.401, 24.257], [10.176, 0.186, 16.716], [6.813, 3.721, 16.581], [2.777, 3.343, 19.184], [8.499, 8.794, 14.187], [4.836, 10.103, 20.085], [2.618, 3.865, 15.643], [0.305, 0.101, 13.127], [3.003, 4.453, 12.16], [2.437, 7.689, 15.913], [9.934, 4.403, 14.007], [9.963, 10.536, 19.064], [8.253, 1.538, 19.592], [4.305, 6.865, 12.365], [3.158, 0.129, 13.219], [2.793, 5.867, 14.352], [9.332, 2.196, 12.734], [2.222, 8.768, 13.787], [0.077, 8.496, 13.386]]}, "run_times": ["melt and quench of 2 cells with the learned potential PET-MAD, 64 runs (162 atoms): 2,190 to 7,304 s each on 4 vCPUs (AMD EPYC, Intel Xeon).", "r²SCAN relaxation, 128 runs (162 atoms): 320 to 14,587 s each on 16 vCPUs (AMD EPYC, Intel Xeon).", "HSE06 single point, 3 runs (162 atoms): 591 to 923 s each on 16 vCPUs (AMD EPYC)."]}